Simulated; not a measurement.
{"formula": "Co28Al", "space_group": "I-43m", "property": "magnetocrystalline anisotropy and orbital moments", "method": {"name": "r²SCAN with spin–orbit coupling, by second variation with a local stand-in for r²SCAN's exchange–correlation kernel in the spins' response", "program": "dft", "known_error": "We haven't tested its orbital moments against measurements."}, "notes": ["Orbital moments are means over a site's atoms, within atomic spheres, in second variation, and positive where parallel to the atom's spin.", "The finest k-mesh has 125 points, with 174 empty bands and a smearing of 0.1 eV.", "An element's sites are numbered as they come in the structure.", "The remaining notes are on the crystal's structure and ground state.", "r²SCAN puts the magnetic metals Cr, Fe and Co too low in energy beside many of their compounds, so one that has been made can seem unstable, most of all where that element is among its competing phases.", "r²SCAN can give a metal moments that are too large, or that the real one lacks, and can choose the wrong order."], "values": {"anisotropy_constant_MJ_per_m3": null, "spin_magnetisation_T": 1.83, "orbital_moments_μB": {"spins along a": {"Co1": 0.079, "Co2": 0.064, "Co3": 0.07, "Al": -0.003}}}, "structure": {"cell": {"a": 8.591}, "sites": [["Co", "8c", 0.1851, 0.1851, 0.1851], ["Co", "24g", 0.091, 0.091, 0.7172], ["Co", "24g", 0.1415, 0.1415, 0.4593], ["Al", "2a", 0, 0, 0]], "relaxed_in": "r²SCAN", "starting_structure": "a calculated one from the Open Quantum Materials Database"}, "ground_state": {"method": "r²SCAN", "program": "dft", "energy_above_hull_meV_per_atom": 45, "magnetic_order": "ferromagnetic"}, "notes_on_the_results": {"notes": ["Spin–orbit coupling is added to the collinear state by second variation. In r²SCAN the spin moments within atomic spheres are Co1 1.94, Co2 1.87, Co3 1.96, Al −0.10 μB.", "The crystal and its order are cubic, so to second order in the coupling no direction is favoured. The fourth-order constant that is left isn't calculated. In a metal it is usually some hundredths of a MJ/m³, but can be much more where an atom has a large orbital moment."]}, "run_times": {"this_property": ["r²SCAN single point with force-theorem magnetic anisotropy (29 atoms, 5×5×5 k-mesh, spin-polarised): 2.5 min on 16 vCPUs (AMD EPYC)."]}}